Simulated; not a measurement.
{"formula": "Y2Ag2USe6", "space_group": "P-1", "property": "band gap", "method": {"name": "HSE06, without phonons or spin–orbit coupling", "program": "dft", "known_error": "We have no test on such magnets, and in our tests on four magnetic dioxides of actinides HSE06 missed the measured gap by 0.3 eV on average."}, "notes": ["The least direct gap is taken within one spin.", "HSE06's band edges were sought on its k-mesh, at points where the ground state's bands lie at or near their edges, and where its own levels pointed to a narrower gap. So a place that symmetry doesn't fix is usually taken from those bands, and is only rough.", "Spin–orbit coupling, which is left out, splits a partly filled f shell, and may change this gap markedly.", "Coordinates of k are in the reciprocal axes of the conventional cell.", "The remaining notes are on the crystal's structure and ground state.", "A partly filled 5f shell has several states in r²SCAN, and a calculation can end in one that is up to 0.1 eV per atom above the lowest, with another gap and another ranking of the magnetic orders. An order of the 5f electrons can distort a crystal far more here than it really does: in our tests it strained a cubic one by 3.5%.", "The ground state's moments on uranium are the spins alone, without the orbital moments that spin–orbit coupling brings. The real moments on uranium, and their order, may be quite different, or they may vanish.", "r²SCAN puts the filled 5f levels of uranium too high and the empty ones too low, so the real gap may be much wider than r²SCAN's.", "r²SCAN+rVV10 can choose the wrong magnetic order, or give one to a crystal that really has none."], "caution": "The crystal's structure or ground state is in some doubt; see the notes after the results.", "structure": {"cell": {"a": 6.667, "b": 7.164, "c": 7.23, "alpha": 60.32, "beta": 83.2, "gamma": 77.97}, "sites": [["Ag", "2i", 0.4885, 0.8972, 0.2369], ["Y", "2i", 0.0003, 0.3325, 0.3353], ["U", "1a", 0, 0, 0], ["Se", "2i", 0.236, 0.2905, 0.995], ["Se", "2i", 0.2371, 0.6224, 0.3301], ["Se", "2i", 0.2368, 0.9567, 0.6591]], "relaxed_in": "r²SCAN+rVV10", "starting_structure": "a calculated one from the Alexandria database"}, "values": {"band_gap_eV": 2.16, "gap_type": "indirect", "valence_top_at": "near k = (0.18, 0.42, 0.36)", "conduction_bottom_at": "zone-boundary point k = (0.5, 0, 0.5)", "least_direct_gap_eV": 2.22, "least_direct_gap_at": "near k = (0.18, 0.42, 0.36)", "band_gap_with_spin_orbit_eV": null}, "ground_state": {"method": "r²SCAN+rVV10", "program": "dft", "energy_above_hull_meV_per_atom": 36, "band_gap_eV": 0.75, "band_gap_with_spin_orbit_eV": 0.67, "magnetic_order": "ferromagnetic", "kind_of_order_is_decided_in_this_method": false}, "notes_on_the_results": {"notes": ["Both edges belong to the majority spin.", "HSE06 with spin–orbit coupling isn't set up here for magnets. The change that the coupling makes in r²SCAN+rVV10 would leave a gap of 2.07 eV, but what it does to this partly filled shell there needn't hold in HSE06.", "The remaining notes are on the crystal's structure and ground state.", "The crystal's relaxation began in space group C2/m with 11 atoms in the primitive cell, and didn't keep that symmetry.", "The magnetic order is undecided, since the lowest states are too close to rank with confidence.", "The gap depends on the order: in r²SCAN+rVV10 and on the same k-points, another state, with opposed spins and no net moment, has a gap that is 0.10 eV wider."]}, "run_times": {"this_property": ["HSE06 single point with band energies, 2 runs (11 atoms, 3×3×3 k-mesh, bands at 9 k-points, spin-polarised): 13 to 16 min each on 16 vCPUs (Intel Xeon).", "PBEsol+U single point, 2 runs (11 atoms, 8 k-points, spin-polarised): 25 s to 3.0 min each on 4 vCPUs (Intel Xeon).", "PBEsol+U search for the lowest filling of the orbitals (11 atoms, 8 k-points, spin-polarised, light settings): 4.0 min on 4 vCPUs (Intel Xeon).", "Together these used 8.3 vCPU-hours."]}}